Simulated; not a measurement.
{"formula": "Ga3AlN4", "space_group": "Pm", "property": "point defect", "of": {"defect": "interstitial N"}, "method": {"name": "r²SCAN supercell at one k-point, searched from several starting structures in PBEsol, relaxed in VASP, given its energies by single points in our DFT code, corrected for its size, and set against HSE06's band edges", "program": "VASP 6.6.1 for the supercells' structures, with our DFT code for their energies, our DFT code for the band edges and the permittivity, and pydefect 0.10.1 for the correction", "known_error": "This sort of defect wasn't checked systematically, but donors' levels deeper than 0.1 eV were 0.4 eV from measured ones on average, and anion vacancies' 0.6 eV; formation energies were 0.5 eV off for Schottky and Frenkel pairs, nearly all in halides, and a like calculation of neutral oxygen vacancies was 0.8 eV off. All those tests but the oxygen vacancies' had VASP's energies for the supercells, and not our DFT code's. The cells weren't relaxed again in our DFT code, which would usually change the energies only slightly. A capture's relaxation and emission peak are more sensitive to that."}, "notes": ["Charges from +3 to −3 were calculated, in a supercell of 64 atoms whose images lie 9.8 Å apart. There, at one mean-value k-point, away from Γ, VASP relaxed 24 defect structures with PBEsol, and then, with r²SCAN, the best at each charge that the defect held. A relaxation stops, often at its first step in the second functional, once it is predicted to gain under 4 meV more in the first or 8 meV in the second, and that gain is counted. One that runs out of steps may have up to 50 meV left. The size correction (after Kumagai and Oba) uses a static permittivity of 9.0 to 10.1 by axis.", "N₂ is taken as no richer than at 1000 K and 1 bar, and all else is at 0 K.", "The remaining notes are on the crystal's structure and ground state.", "The gap in r²SCAN is typically 20 to 30% too narrow, by our tests."], "caution": "Some of these results are doubtful; see the notes after them.", "structure": {"cell": {"a": 5.139, "b": 3.163, "c": 5.477, "beta": 90.04}, "sites": [["Ga", "1a", 0, 0, 0], ["Ga", "1a", 0.4994, 0, 0.6653], ["Ga", "1b", 0.0001, 0.5, 0.4964], ["Al", "1b", 0.4987, 0.5, 0.1642], ["N", "1a", 0.3819, 0, 0.0055], ["N", "1a", 0.879, 0, 0.6653], ["N", "1b", 0.3798, 0.5, 0.4909], ["N", "1b", 0.8675, 0.5, 0.1642]], "relaxed_in": "r²SCAN", "starting_structure": "a calculated one from the Materials Project"}, "values": {"host_band_gap_eV": 3.72, "stable_charges": [3, 2, 1, 0, -1], "further_charges_may_be_stable": true, "transition_levels": [{"charges": "+3/+2", "above_valence_band_eV": 0.22, "below_conduction_band_eV": 3.5}, {"charges": "+2/+1", "above_valence_band_eV": 0.27, "below_conduction_band_eV": 3.44}, {"charges": "+1/0", "above_valence_band_eV": 2.08, "below_conduction_band_eV": 1.63}, {"charges": "0/-1", "above_valence_band_eV": 2.39, "below_conduction_band_eV": 1.32}], "formation_energy_with_fermi_level_at_valence_band_top_eV": {"+3": 3.06, "+2": 3.28, "+1": 3.55, "0": 5.63, "-1": 8.03}, "formation_energy_with_fermi_level_in_mid_gap_eV": 5.41, "growth_for_these_energies": {"favours_the_defect": "most", "chemical_potentials_from_elements_at_0_K_eV": {"N": -1.03}, "in_equilibrium_with": ["N₂ gas at 1000 K and 1 bar"]}, "opposite_growth": {"chemical_potentials_from_elements_at_0_K_eV": {"N": -1.31}, "in_equilibrium_with": ["elemental Ga", "solid AlN from the Materials Project"], "adds_to_formation_energy_eV": 0.28}, "unpaired_electrons": {"+3": 0, "+2": 1, "+1": 2, "0": 1, "-1": 0}, "capture_of_a_carrier": {"charge_before": 0, "captures": "hole", "zero_phonon_line_eV": 2.08, "relaxation_energy_eV": 1.38, "mean_phonon_energy_meV": 71, "huang_rhys_factor": 19.5, "classical_barrier_to_nonradiative_capture_eV": 0.09, "emission_peak_if_radiative_eV": null, "emission_width_at_300_K_eV": null}}, "ground_state": {"method": "r²SCAN", "program": "our DFT code", "energy_above_hull_meV_per_atom": 4, "magnetic_order": "none"}, "notes_on_the_results": {"notes": ["Aligned by the mean electrostatic potential, HSE06's valence-band top lies 0.58 eV below r²SCAN's, and its conduction-band bottom 0.26 eV above r²SCAN's, whose gap is 2.88 eV with the supercell's settings. Unless it is said below, a deep level stays put while those edges move, so its depth changes by that edge's shift.", "The formation energies and levels are from single points in our DFT code with r²SCAN, at the same k-point, on the structures that VASP relaxed: the perfect cell's and the defect's at charges of +3, +2, +1, 0, −1, −2 and −3. The elements' energies are our DFT code's too, as the chemical potentials are. The structures, the spins, the orbitals that decide which states count and the relaxation that follows a capture are VASP's. So are r²SCAN's own gap and band edges above.", "At a charge of −1, it has 1 N at 1.53 Å, 1 Ga at 1.82 Å and 1 Al at 1.87 Å, and one N atom has moved 0.7 Å away from it. At a charge of 0, with one unpaired electron and 84% of the atoms' spin on two N, it has 1 N at 1.39 Å. At a charge of +1, with two unpaired electrons and 78% of the atoms' spin on two N, it has 1 N at 1.29 Å. At a charge of +2, with one unpaired electron and 76% of the atoms' spin on two N, it has 1 N at 1.21 Å. At a charge of +3, it has 1 N at 1.14 Å.", "These energies put the crystal 4 meV per atom above its competing phases of other formulas, which is within the functional's error, so it is taken as level with them, which narrows the chemical potentials' range or fixes them. From its element at 0 K, whatever else that would form, it costs 1.03 eV less.", "At a charge of 0 the defect can capture a hole from the valence-band top, which frees 2.08 eV. The atoms then move, by 3.9 amu^½ Å in mass-weighted distance, and give 1.38 eV to phonons, so the emission peaks at 0.70 eV. Of that relaxation, 0.19 eV is the correction for the cell's size, mostly for the ions' polarisation beyond it. The motion and its forces are only those within the cell. By the forces that set off that motion, the phonons' mean energy is 71 meV, and so the Huang–Rhys factor is 20. That makes the band 0.73 eV wide at half its height in the cold, and 0.78 eV at 300 K. The two states' parabolas cross 0.09 eV up, which is the classical barrier to capture without light. Any error in HSE06's gap passes into these energies. Stiff modes rule the phonons' mean energy, so the Huang–Rhys factor is a lower bound. By these energies so much of what the capture frees goes to phonons that it would hardly give light, so its peak and width are only for information. In our tests in GaN, this method's emission peaks were 0.15 to 0.9 eV too low.", "That near the valence-band top, and at so high a charge, (+3/+2) and (+2/+1) may not lie in the gap at all, given the error of the correction for the cell's size. The search stops at a charge of +3, though the defect has more electrons to lose. So a level may be missing, and the formation energy too high where the Fermi level is low.", "With the Fermi level at the valence-band top, the formation energy is 13.29 eV at a charge of −2 and 17.23 eV at −3. By these runs those charges are never stable, and in a larger cell the defect may not keep them.", "The size correction reaches 2.1 eV, so the energy at a charge of +3 is less sure. The level (+3/+2) lies inside r²SCAN's own valence band, and would leave the gap if it moved with that edge to HSE06's. The level (+2/+1) lies inside r²SCAN's own valence band, and would leave the gap if it moved with that edge to HSE06's. The charge +2 is stable by only 0.03 eV, which is within this method's error, so it may not be stable at all. Each charge's spin was chosen in PBEsol, at a k-point that splits degenerate levels, so a higher one may be the true one. Only its likeliest places were calculated, so a lower one may have been missed. Only the nearest neighbours are listed, so longer bonds may be left out. HSE06 often makes so wide a gap too narrow, by a few tenths of an eV or, in the widest, by over 2 eV, so levels may lie further from one edge or both than is given, and one just inside the true gap may be missed. The edges' error also passes into the formation energies of charged states, and of those with a shallow or localised carrier.", "The remaining notes are on the crystal's structure and ground state.", "An estimate puts this formula's other structure higher. It rests on a stored DFT result in our DFT code's r²SCAN."]}, "run_times": {"this_property": ["Our DFT code, r²SCAN single point, 9 runs: from 5 s (8 atoms, 90 k-points) to 97 s (65 atoms, 1 k-point, spin-polarised, charged cell) on 4 vCPUs, summing to 8.8 min.", "Our DFT code, HSE06 single point with band energies (8 atoms, 108 k-points, bands at 1 k-point): 26 s on 16 vCPUs (Intel Xeon).", "Our DFT code, r²SCAN single point with band energies (8 atoms, 216 k-points, bands at 4 k-points): 6 s on 4 vCPUs (AMD EPYC 9R45).", "Our DFT code, r²SCAN DFPT Γ-point phonons, permittivity and Born charges with their ground state (8 atoms, 168 k-points, further k-points of its own for the field's response): 50 s on 4 vCPUs (Intel Xeon Platinum 8488C).", "pydefect, finite-size charge corrections, 30 runs: 2 to 3 s each on 4 vCPUs (Intel Xeon), summing to 63 s.", "Its runs, timed or not, include those on the perfect crystal, and any on an element, but not those behind its hull of competing phases."]}}